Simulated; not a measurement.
{"material": "amorphous Ta₀.₆Ti₀.₄O₂.₃ on 4H-SiC", "family": "amorphous insulators on GaN and silicon carbide", "design": {"channel": "4H-SiC", "host": "Ta", "guest": "Ti", "share": 0.4, "nitrogen": 0}, "what": "one cell of amorphous Ta₀.₆Ti₀.₄O₂.₃", "formula": "Ta18Ti12O69", "method": "Quenched from the melt with the learned potential PET-MAD, which also gave the vibrations, and relaxed with its cell in r²SCAN (our DFT code). The gap with vibrations is from one snapshot, so its difference from the gap at rest is noisy. A gap is at Γ. It passes over one filled level for every 20 anions, and up to as many empty ones that are spread over fewer than ten atoms. The optical permittivity is from r²SCAN in VASP.", "check_against_measurements": {"summary": "Barriers for holes were compared with 18 photoemission values from three groups, mostly of simple oxides on GaN. A change of insulator within one group's values was 0.63 eV off, against 1.03 eV for predicting no change, but among the metal oxides alone it was hardly better than predicting no change. Barriers for electrons failed the same check (1.6 eV off, no better than no change), and oxynitrides, the interface's own dipole and the other properties are unchecked.", "properties": {"barrier for holes": {"bar": "missed, with an error in a change of 0.63 eV, where 0.5 was allowed and predicting no change gives 1.03", "least_change_taken_as_resolved": "0.65 eV"}}, "failed": {"barrier for electrons": "an error in a change of 1.63 eV, against a bar of 0.50 and 1.60 for predicting no change"}}, "caveats": ["The hybrid's gaps of these glasses can miss those of real films by about 2 eV either way. Silica's is 9.9 eV against a measured 8.9 (Afanas'ev and Stesmans, 2000), and MgO's barriers on GaN are 2.3 eV for holes and 0.1 for electrons, against a measured 1.2 and 2.8 (Supardan and colleagues, 2019)."], "caution": "Some of these results are doubtful; see the notes after them.", "quench_ps": 14.1, "partly_crystallised": false, "density_g_cm3": 5.464, "optical_permittivity_zz": 3.946, "gap_ev": {"r2scan": 3.75, "hse06": 4.96, "dielectric_dependent_pbe0": 5.764, "dielectric_dependent_pbe0_with_vibrations": 5.311}, "cations": {"Ta": {"anions_around": 5.222, "median_bond_angstrom": 1.93}, "Ti": {"anions_around": 5.25, "median_bond_angstrom": 1.917}}, "largest_force_left_ev_angstrom": 0.542, "structure_from_learned_potential": {"lattice_angstrom": [[11.352, 0.0, 0.0], [0.0, 11.352, 0.0], [0.0, 0.0, 11.352]], "sites_fractional": [["Ta", 0.3112, 0.833, 0.1852], ["Ta", 0.1484, 0.7293, 0.4253], ["Ta", 0.846, 0.2295, 0.2704], ["Ti", 0.9477, 0.4339, 0.0319], ["Ti", 0.5515, 0.7917, 0.9976], ["O", 0.823, 0.563, 0.2917], ["O", 0.0917, 0.8932, 0.3851], ["Ta", 0.7302, 0.9726, 0.9344], ["O", 0.009, 0.6643, 0.3774], ["O", 0.151, 0.8024, 0.118], ["O", 0.2582, 0.6877, 0.751], ["O", 0.8737, 0.3938, 0.6509], ["O", 0.4656, 0.5331, 0.4296], ["Ta", 0.8805, 0.2601, 0.5599], ["O", 0.7673, 0.0542, 0.788], ["O", 0.8997, 0.6429, 0.5853], ["O", 0.557, 0.0763, 0.8511], ["O", 0.9338, 0.9331, 0.5562], ["O", 0.8136, 0.8163, 0.3955], ["O", 0.5072, 0.9589, 0.6354], ["O", 0.8732, 0.327, 0.4098], ["O", 0.9287, 0.7024, 0.8002], ["Ta", 0.9335, 0.9411, 0.3915], ["O", 0.518, 0.4998, 0.8729], ["Ti", 0.5517, 0.5788, 0.5582], ["O", 0.0889, 0.7609, 0.588], ["Ti", 0.4052, 0.6105, 0.8229], ["Ti", 0.8208, 0.6654, 0.9411], ["O", 0.9637, 0.1582, 0.1849], ["O", 0.3543, 0.5147, 0.1908], ["O", 0.8308, 0.0817, 0.0126], ["O", 0.9446, 0.6759, 0.0493], ["O", 0.2052, 0.3468, 0.7461], ["O", 0.2198, 0.5858, 0.4916], ["O", 0.0738, 0.1473, 0.8568], ["Ti", 0.6414, 0.4523, 0.789], ["Ti", 0.7226, 0.5067, 0.1819], ["O", 0.6853, 0.2984, 0.8244], ["O", 0.9751, 0.4931, 0.8836], ["O", 0.6121, 0.9372, 0.0488], ["Ti", 0.4969, 0.5178, 0.2736], ["O", 0.032, 0.2026, 0.6109], ["O", 0.2936, 0.8497, 0.5405], ["O", 0.6267, 0.8553, 0.8424], ["Ta", 0.4492, 0.9052, 0.4762], ["Ta", 0.9323, 0.5438, 0.7295], ["Ti", 0.4208, 0.0585, 0.7683], ["O", 0.3232, 0.9295, 0.7784], ["Ta", 0.5374, 0.1405, 0.317], ["O", 0.4984, 0.1952, 0.6713], ["O", 0.946, 0.2887, 0.979], ["Ta", 0.3162, 0.1382, 0.0549], ["O", 0.8938, 0.1041, 0.3983], ["O", 0.0842, 0.5158, 0.6707], ["O", 0.7952, 0.5146, 0.0317], ["O", 0.5347, 0.7728, 0.5038], ["O", 0.3319, 0.1344, 0.8907], ["Ti", 0.9473, 0.8143, 0.6677], ["Ti", 0.6597, 0.1654, 0.747], ["O", 0.6009, 0.445, 0.6358], ["O", 0.3313, 0.3137, 0.0507], ["O", 0.3816, 0.5196, 0.6706], ["O", 0.2872, 0.1268, 0.6547], ["O", 0.5458, 0.6709, 0.7019], ["O", 0.6055, 0.6175, 0.2198], ["Ta", 0.238, 0.4781, 0.6127], ["O", 0.2813, 0.3388, 0.523], ["Ta", 0.4011, 0.2227, 0.5392], ["O", 0.8453, 0.3643, 0.1773], ["O", 0.0669, 0.8897, 0.7549], ["O", 0.7419, 0.1888, 0.5977], ["O", 0.6909, 0.1693, 0.2566], ["O", 0.3839, 0.0935, 0.4436], ["O", 0.5188, 0.2684, 0.4261], ["O", 0.1006, 0.4508, 0.0965], ["O", 0.4365, 0.7596, 0.1181], ["O", 0.2943, 0.5434, 0.9331], ["O", 0.7657, 0.8199, 0.6578], ["Ta", 0.9965, 0.1307, 0.016], ["Ta", 0.2155, 0.8316, 0.6968], ["Ta", 0.2638, 0.4594, 0.0667], ["O", 0.3801, 0.9012, 0.3191], ["O", 0.6034, 0.4034, 0.2311], ["O", 0.6921, 0.6014, 0.486], ["O", 0.3144, 0.9749, 0.0909], ["O", 0.576, 0.9995, 0.3889], ["O", 0.4363, 0.1484, 0.1888], ["O", 0.4358, 0.7432, 0.8955], ["Ta", 0.9942, 0.8343, 0.0818], ["Ta", 0.8359, 0.6576, 0.4273], ["O", 0.2524, 0.7172, 0.2989], ["Ta", 0.1527, 0.1986, 0.7268], ["O", 0.035, 0.9683, 0.9937], ["Ti", 0.6152, 0.8202, 0.6832], ["O", 0.9283, 0.8987, 0.2156], ["O", 0.7662, 0.5563, 0.8039], ["O", 0.1588, 0.1591, 0.0808], ["O", 0.6725, 0.6921, 1.0], ["O", 0.8392, 0.8474, 0.962]]}, "structure_after_r2scan": {"lattice_angstrom": [[10.698, 0.712, 0.154], [0.712, 12.143, 0.555], [0.154, 0.555, 11.619]], "sites_fractional": [["Ta", 0.3116, 0.8418, 0.1966], ["Ta", 0.1392, 0.7244, 0.4377], ["Ta", 0.8251, 0.2339, 0.2854], ["Ti", 0.955, 0.4243, 0.0467], ["Ti", 0.5443, 0.8, 0.9829], ["O", 0.8239, 0.5667, 0.3228], ["O", 0.0592, 0.8821, 0.3814], ["Ta", 0.7303, 0.0031, 0.914], ["O", 0.0049, 0.6691, 0.3818], ["O", 0.1528, 0.8146, 0.1348], ["O", 0.2802, 0.7423, 0.7666], ["O", 0.9833, 0.4291, 0.6079], ["O", 0.4765, 0.5112, 0.4367], ["Ta", 0.9561, 0.2894, 0.5652], ["O", 0.7921, 0.046, 0.761], ["O", 0.8997, 0.6559, 0.5977], ["O", 0.5692, 0.0766, 0.8035], ["O", 0.8795, 0.9115, 0.5435], ["O", 0.7794, 0.8058, 0.3902], ["O", 0.4895, 0.9652, 0.6219], ["O", 0.9239, 0.2808, 0.4106], ["O", 0.8978, 0.6943, 0.8009], ["Ta", 0.8884, 0.9303, 0.3798], ["O", 0.54, 0.4908, 0.8664], ["Ti", 0.5371, 0.5598, 0.5718], ["O", 0.0908, 0.7729, 0.5916], ["Ti", 0.408, 0.6099, 0.8353], ["Ti", 0.8611, 0.6602, 0.9637], ["O", 0.924, 0.1626, 0.1715], ["O", 0.3779, 0.4422, 0.198], ["O", 0.7988, 0.1095, 0.9888], ["O", 0.9693, 0.7087, 0.053], ["O", 0.206, 0.3227, 0.7443], ["O", 0.2027, 0.5787, 0.5118], ["O", 0.0522, 0.1619, 0.855], ["Ti", 0.6538, 0.412, 0.7872], ["Ti", 0.7527, 0.4922, 0.2234], ["O", 0.6579, 0.2629, 0.8225], ["O", 0.9636, 0.5244, 0.9119], ["O", 0.594, 0.9415, 0.9962], ["Ti", 0.5106, 0.442, 0.3071], ["O", 0.0918, 0.1846, 0.6127], ["O", 0.2788, 0.8901, 0.5436], ["O", 0.4932, 0.8689, 0.8187], ["Ta", 0.43, 0.9323, 0.4621], ["Ta", 0.9401, 0.549, 0.7378], ["Ti", 0.4318, 0.0126, 0.7651], ["O", 0.2399, 0.9949, 0.7441], ["Ta", 0.5214, 0.1355, 0.2953], ["O", 0.5794, 0.2084, 0.5823], ["O", 0.9222, 0.3095, 0.975], ["Ta", 0.3049, 0.1294, 0.0436], ["O", 0.8518, 0.0845, 0.3737], ["O", 0.1174, 0.5386, 0.7362], ["O", 0.8179, 0.5406, 0.0745], ["O", 0.5289, 0.8019, 0.5086], ["O", 0.3216, 0.1136, 0.8828], ["Ti", 0.9135, 0.8132, 0.6692], ["Ti", 0.6835, 0.1695, 0.711], ["O", 0.607, 0.4311, 0.6368], ["O", 0.342, 0.2901, 0.0188], ["O", 0.3756, 0.518, 0.6819], ["O", 0.3582, 0.1524, 0.6635], ["O", 0.5241, 0.6635, 0.6966], ["O", 0.5868, 0.5424, 0.2125], ["Ta", 0.2359, 0.4675, 0.635], ["O", 0.2982, 0.3517, 0.5332], ["Ta", 0.4173, 0.227, 0.5258], ["O", 0.8763, 0.3661, 0.1902], ["O", 0.0191, 0.8809, 0.7519], ["O", 0.8192, 0.247, 0.6408], ["O", 0.6718, 0.181, 0.2358], ["O", 0.3847, 0.1087, 0.4368], ["O", 0.4792, 0.2791, 0.3639], ["O", 0.1173, 0.4264, 0.0987], ["O", 0.4577, 0.782, 0.1293], ["O", 0.3002, 0.5302, 0.939], ["O", 0.7262, 0.8208, 0.6881], ["Ta", 0.9684, 0.1498, 0.0107], ["Ta", 0.1903, 0.8604, 0.6913], ["Ta", 0.2881, 0.4285, 0.0652], ["O", 0.3599, 0.9242, 0.3158], ["O", 0.6877, 0.3688, 0.3164], ["O", 0.6816, 0.609, 0.5116], ["O", 0.2989, 0.9771, 0.0931], ["O", 0.5793, 0.9973, 0.3709], ["O", 0.4254, 0.1278, 0.1696], ["O", 0.4508, 0.6917, 0.9366], ["Ta", 0.9867, 0.8602, 0.0834], ["Ta", 0.8269, 0.6609, 0.4424], ["O", 0.2708, 0.7339, 0.3286], ["Ta", 0.1885, 0.1728, 0.7543], ["O", 0.0344, 0.9948, 0.0143], ["Ti", 0.5686, 0.81, 0.671], ["O", 0.8926, 0.9025, 0.2099], ["O", 0.8026, 0.471, 0.7747], ["O", 0.1407, 0.1759, 0.0705], ["O", 0.6946, 0.724, 0.9693], ["O", 0.8525, 0.8869, 0.956]]}, "notes_on_the_results": {"known_limit": "Against 12 measured cases on GaN and SiC, ten of this method's conduction edges were within about 0.8 eV, as often high as low. MgO's was about 3 eV too low, and that of an oxide of Al and Ti 1.5 eV too high. So a change in the barrier for electrons between insulators was no better than predicting none. "}, "run_times": ["r²SCAN and HSE06 on the channel's crystal in our DFT code (8 atoms): 8 s on 16 vCPUs (Intel Xeon).", "melt, quench and vibrations of the glass with PET-MAD, 6 runs (99 atoms): 1,526 to 2,087 s each on 4 vCPUs (AMD EPYC).", "r²SCAN relaxation of the glass in our DFT code, 6 runs (99 atoms): 142 to 1,364 s each on 16 vCPUs (AMD EPYC, Intel Xeon).", "levels of the glass in our DFT code, once with HSE06 and twice with dielectric-dependent PBE0, 6 runs (99 atoms): 264 to 452 s each on 16 vCPUs (AMD EPYC, Intel Xeon).", "melt and quench of the insulator on the channel with PET-MAD, 10 runs (279 atoms): 849 to 2,182 s each on 16 vCPUs (AMD EPYC, Intel Xeon).", "r²SCAN relaxation of the stack in our DFT code, 10 runs (375 atoms): 175 to 497 s each on 16 vCPUs (AMD EPYC, Intel Xeon)."]}